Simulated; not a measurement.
{"formula": "SrCaMgP2", "space_group": "Cmc2_1", "property": "large polarons", "method": {"name": "r²SCAN+rVV10, by Fröhlich's model and Feynman's solution of it, from the band masses, the Born charges and the vibrations at Γ, with the response to a field in r²SCAN", "program": "dft", "known_error": "In our tests on six simple semiconductors and halides, the electrons' coupling lay within 20% of the value that follows from measurements in five (listed by Devreese, arXiv:cond-mat/0004497) and was half of it in CuCl (whose measured phonon we took from memory), and holes, edges of d or f bands and compounds of Pb, Bi or Po weren't tested."}, "notes": ["Masses are in electron masses, at the polar phonons' energy from each band edge, and α is the Fröhlich coupling. The model leaves out short-range forces, which can trap a carrier whatever its α.", "Here k is in the reciprocal vectors of the cell that is given.", "The remaining notes are on the crystal's structure and ground state.", "The gap in r²SCAN+rVV10 is typically 20 to 30% too narrow, by our tests."], "caution": "Some of these results are doubtful; see the notes after them.", "structure": {"cell": {"a": 4.263, "b": 16.576, "c": 6.967}, "sites": [["Sr", "4a", 0, 0.2002, 0], ["Ca", "4a", 0, 0.0303, 0.3127], ["Mg", "4a", 0, 0.4048, 0.1521], ["P", "4a", 0, 0.1683, 0.5574], ["P", "4a", 0, 0.4431, 0.5201]], "relaxed_in": "r²SCAN+rVV10", "starting_structure": "a calculated one from the Open Quantum Materials Database"}, "values": {"electron_frohlich_coupling": 0.954, "electron_polaron_binding_meV": 34, "electron_polaron_mass_m_e": 0.45, "hole_frohlich_coupling": 1.14, "hole_polaron_binding_meV": 42, "hole_polaron_mass_m_e": 0.7, "mean_longitudinal_polar_phonon_meV": 36}, "ground_state": {"method": "r²SCAN+rVV10", "program": "dft", "energy_above_hull_meV_per_atom": 0, "magnetic_order": "none"}, "notes_on_the_results": {"notes": ["ε∞ is 7.09 and ε₀ is 14.6, and 1/ε∞ − 1/ε₀, as a mean over directions, is 0.0723. The longitudinal polar modes that screen most lie between 23 and 48 meV.", "Electrons, at the zone-boundary point k = (0, 1, 0): the conductivity mass is 0.37, and α uses ⟨√m⟩² = 0.44. Summed over the polar modes, α is 0.95, and with a mean phonon of 36 meV the length √(ħ/2mω) is 15.7 Å. The polaron is bound by 34.4 meV, and its mass is 0.45. With the band's anisotropy, the coupling is taken to add to the polaron's mass as α = 1.14 would in a round band. By direction and band, the masses run from about 0.18 to 0.89 or more, so one mass stands for them only roughly.", "Holes, at Γ: the conductivity mass is 0.52, and α uses ⟨√m⟩² = 0.66. Summed over the polar modes, α is 1.14, and with a mean phonon of 36 meV the length √(ħ/2mω) is 12.5 Å. The polaron is bound by 42.3 meV, and its mass is 0.70. With the band's anisotropy, the coupling is taken to add to the polaron's mass as α = 1.64 would in a round band. By direction and band, the masses run from about 0.20 to 1.8 or more, so one mass stands for them only roughly.", "With so narrow a calculated gap, ε∞ and a light band's mass can be far off, and the polarons' values with them."]}, "run_times": {"this_property": ["r²SCAN+rVV10 finite-difference Γ-point phonons with their ground state (10 atoms, 60 k-points): 51 s on 16 vCPUs (AMD EPYC).", "r²SCAN DFPT permittivity and Born charges with their ground state (10 atoms, 60 k-points, 270-point k-mesh for the density and further k-points of its own for the field's response): 49 s on 16 vCPUs (AMD EPYC).", "r²SCAN+rVV10 single point with band energies, 2 runs (10 atoms, 48 k-points, bands at 56 k-points): 9 s each on 16 vCPUs (AMD EPYC).", "Together these used 31 vCPU-minutes."]}}